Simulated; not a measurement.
{"material": "amorphous Si₆₃Sr₂₀Mg₁₇ oxide", "family": "silicate glasses and oxynitrides", "design": {"base": "Si", "second": "Sr", "second_percent": 20, "third": "Mg", "third_percent": 17, "fourth": null, "fourth_percent": 0, "nitrogen": 0}, "nominal_atomic_percent": {"Mg": 6.46, "O": 61.98, "Si": 23.95, "Sr": 7.6}, "method": "One cell of this glass, which learned potentials quenched from the melt and DFT then relaxed. One cell's values scatter about the glass's. Springs kept the hot anions from pairing. So fast a quench leaves more disorder than a real glass has, and the composition may really crystallise or unmix. VASP then calculated the cells in r²SCAN+rVV10 at one k-point, without spin. A cell counts as relaxed if no force is over 0.15 eV/Å. A learned potential proposes how the ions follow a strain or a field, and directions in which it slides are pinned. That can leave one cell's modulus a fifth too high. The moduli are Voigt's averages, an upper bound. Neighbours are counted within 1.32 times the cation's usual distance to its three nearest anions, and their means are over the cations. The mean bond length averages each kind of bond's median. The formation energy is from the elements' crystals and molecules, whose runs had their own cutoff and k-meshes, with no correction. The electrons' responses are plain r²SCAN's. The spectrum is of independent electrons on a finer mesh, with the empty bands raised by HSE06's shift. Tauc's line is fitted where α is 30,000 to 200,000 per cm, and no gap is given where it ends well below the cells' lowest transitions. The index is at 633 nm, from ε∞ in a finite field, with that spectrum's dispersion.", "check_against_measurements": {"summary": "Against measurements on dense films and bulk glasses of oxides and oxynitrides, this method's mean error, and its root-mean-square error in a change, were: density 1% low and 5% (45 cases); Young's modulus 18% low and 21% (29 cases); index 1% high and 3% (34 cases); dielectric constant κ 3% low and 37% (76 cases); Tauc gap 13% low and 23% (31 cases, and 1 with no value). Over amorphous materials of all sorts, they were 1% high and 2% for 50 bond lengths, and 1% high and 13% for 53 coordination numbers. No formation energy or thermal conductivity was compared.", "properties": {"density": {"bar": "met", "least_change_taken_as_resolved": "12%"}, "Young's modulus": {"bar": "missed, with an error in a change of 21% (23% among films), against a bar of 11% and 64% for predicting no change", "least_change_taken_as_resolved": "26%"}, "refractive index": {"bar": "missed, with an error in a change of 4.1% among films, against a bar of 3.5% and 19% for predicting no change", "least_change_taken_as_resolved": "7%"}, "dielectric constant κ": {"bar": "missed, with an error in a change of 37% (45% among films), against a bar of 15% and 90% for predicting no change", "least_change_taken_as_resolved": "57%"}, "Tauc gap": {"bar": "missed, with an error in a change of 23%, against a bar of 9% and 39% for predicting no change", "least_change_taken_as_resolved": "26%"}, "mean bond length": {"bar": "missed, with an error in a change of 2.7% among films, against a bar of 2% and 22% for predicting no change", "least_change_taken_as_resolved": "4%"}, "mean coordination number": {"bar": "missed, with an error in a change of 13% (15% among films), against a bar of 10% and 69% for predicting no change", "least_change_taken_as_resolved": "17%"}}}, "atoms_in_the_cell": {"Mg": 7, "O": 63, "Si": 24, "Sr": 8}, "density_g_per_cm3": 2.918, "youngs_modulus_gpa": 63.76, "mean_coordination": 4.615, "mean_bond_length_angstrom": 1.967, "formation_energy_ev_per_atom": -3.064, "bulk_modulus_gpa": 41.378, "shear_modulus_gpa": 25.644, "failures": [], "structure_from_the_learned_potential": {"cubic_cell_side_angstrom": 11.354, "positions_angstrom": {"Mg": [[6.642, 9.699, 5.449], [10.332, 9.664, 9.102], [2.284, 10.048, 1.816], [7.647, 4.234, 9.915], [0.347, 3.941, 8.25], [9.276, 11.154, 1.079], [10.953, 7.066, 2.461]], "O": [[3.199, 0.358, 1.407], [6.221, 4.255, 11.236], [0.526, 3.499, 6.33], [10.236, 9.869, 11.238], [2.662, 0.838, 9.958], [8.528, 4.284, 2.003], [7.496, 10.542, 1.781], [3.647, 7.083, 3.346], [6.124, 1.578, 11.289], [9.117, 1.701, 6.542], [4.43, 2.779, 1.449], [4.223, 0.084, 5.445], [4.54, 9.088, 6.258], [0.879, 5.656, 8.951], [6.894, 4.963, 6.306], [4.739, 2.684, 5.799], [9.787, 2.649, 3.639], [3.972, 9.05, 1.666], [7.291, 11.31, 4.409], [10.112, 0.073, 2.85], [8.354, 8.715, 4.965], [1.529, 10.119, 11.296], [6.449, 7.464, 6.804], [5.625, 8.813, 3.847], [2.066, 3.054, 8.616], [0.373, 2.015, 2.005], [9.185, 4.922, 10.943], [7.232, 10.685, 7.084], [4.187, 2.943, 10.162], [2.363, 1.747, 6.029], [5.43, 0.516, 2.6], [4.101, 6.458, 5.932], [3.069, 9.551, 4.004], [0.286, 1.235, 4.619], [2.933, 4.748, 4.306], [9.064, 6.914, 1.357], [10.351, 2.658, 8.852], [2.051, 10.035, 6.341], [10.423, 7.269, 4.277], [3.366, 1.839, 3.607], [0.104, 0.958, 7.162], [1.748, 3.073, 11.233], [3.583, 9.726, 9.713], [7.48, 5.782, 8.714], [7.04, 11.214, 9.712], [9.399, 0.062, 8.557], [2.719, 7.281, 10.258], [4.354, 7.462, 8.347], [8.803, 1.243, 11.206], [7.453, 2.443, 9.154], [8.941, 6.669, 6.623], [1.106, 10.332, 8.82], [0.59, 8.544, 1.618], [11.007, 5.235, 1.624], [0.216, 8.007, 10.196], [5.428, 8.152, 10.65], [7.677, 1.757, 2.425], [8.001, 6.23, 4.263], [7.405, 3.57, 4.259], [10.868, 9.364, 7.127], [1.641, 7.954, 7.941], [5.552, 5.44, 3.995], [8.439, 9.09, 8.98]], "Si": [[10.847, 1.473, 3.196], [6.953, 5.056, 4.675], [7.932, 10.534, 8.502], [5.269, 3.007, 0.017], [0.245, 9.054, 0.138], [8.37, 3.071, 3.046], [0.749, 1.949, 6.026], [2.253, 10.671, 9.918], [4.194, 8.605, 3.167], [2.608, 2.529, 10.014], [1.058, 9.387, 7.442], [1.354, 7.095, 9.33], [10.019, 1.469, 7.825], [7.46, 1.355, 10.336], [7.486, 6.217, 7.201], [4.069, 8.107, 9.827], [3.728, 1.639, 5.19], [3.421, 10.043, 5.522], [4.097, 1.363, 2.231], [7.026, 0.331, 2.881], [9.452, 5.336, 1.124], [4.022, 5.875, 4.344], [4.83, 7.59, 6.842], [9.075, 7.261, 5.098]], "Sr": [[9.693, 10.836, 5.377], [7.587, 8.244, 2.692], [1.889, 3.833, 2.189], [5.285, 10.534, 0.226], [7.76, 7.356, 10.448], [2.982, 4.204, 6.771], [6.843, 1.95, 6.643], [10.72, 2.828, 11.243]]}}, "structure_relaxed_by_dft": {"cubic_cell_side_angstrom": 11.326, "positions_angstrom": {"Mg": [[6.636, 9.655, 5.422], [10.302, 9.604, 9.081], [2.253, 10.053, 1.834], [7.654, 4.211, 9.858], [0.308, 3.931, 8.231], [9.241, 11.112, 1.07], [10.966, 7.032, 2.472]], "O": [[3.178, 0.379, 1.392], [6.236, 4.25, 11.2], [0.487, 3.497, 6.312], [10.193, 9.824, 11.214], [2.669, 0.841, 9.917], [8.561, 4.248, 1.977], [7.465, 10.505, 1.771], [3.609, 7.081, 3.345], [6.098, 1.571, 11.248], [9.084, 1.679, 6.525], [4.428, 2.794, 1.443], [4.221, 0.12, 5.449], [4.528, 9.082, 6.243], [0.867, 5.639, 8.921], [6.879, 4.961, 6.289], [4.72, 2.73, 5.796], [9.754, 2.608, 3.66], [3.927, 9.039, 1.649], [7.27, 11.285, 4.402], [10.106, 0.057, 2.826], [8.348, 8.686, 4.92], [1.507, 10.114, 11.274], [6.442, 7.465, 6.778], [5.603, 8.796, 3.828], [2.037, 3.047, 8.586], [0.392, 2.032, 2.023], [9.187, 4.913, 10.894], [7.202, 10.628, 7.062], [4.178, 2.963, 10.124], [2.351, 1.771, 6.022], [5.404, 0.519, 2.595], [4.09, 6.455, 5.923], [3.057, 9.561, 3.992], [0.288, 1.201, 4.625], [2.914, 4.74, 4.305], [9.07, 6.892, 1.36], [10.3, 2.642, 8.849], [2.043, 10.03, 6.328], [10.448, 7.222, 4.288], [3.358, 1.86, 3.602], [0.103, 0.953, 7.168], [1.746, 3.063, 11.207], [3.57, 9.693, 9.702], [7.462, 5.782, 8.698], [7.012, 11.157, 9.691], [9.367, 0.034, 8.535], [2.717, 7.239, 10.244], [4.359, 7.452, 8.34], [8.778, 1.231, 11.169], [7.422, 2.416, 9.106], [8.935, 6.656, 6.607], [1.092, 10.302, 8.803], [0.604, 8.523, 1.627], [11.023, 5.223, 1.6], [0.224, 7.987, 10.172], [5.42, 8.122, 10.661], [7.661, 1.744, 2.399], [8.0, 6.205, 4.24], [7.373, 3.56, 4.224], [10.83, 9.323, 7.105], [1.654, 7.942, 7.925], [5.534, 5.447, 3.977], [8.414, 9.03, 8.957]], "Si": [[10.834, 1.458, 3.199], [6.933, 5.046, 4.658], [7.904, 10.476, 8.481], [5.264, 3.013, 0.009], [0.243, 9.029, 0.147], [8.357, 3.052, 3.031], [0.735, 1.945, 6.024], [2.245, 10.647, 9.896], [4.166, 8.598, 3.151], [2.603, 2.527, 9.979], [1.051, 9.367, 7.418], [1.357, 7.074, 9.306], [9.978, 1.45, 7.819], [7.433, 1.334, 10.297], [7.476, 6.216, 7.182], [4.065, 8.077, 9.824], [3.717, 1.673, 5.184], [3.417, 10.048, 5.512], [4.079, 1.38, 2.222], [7.0, 0.326, 2.869], [9.465, 5.321, 1.107], [4.001, 5.873, 4.339], [4.822, 7.587, 6.831], [9.079, 7.235, 5.076]], "Sr": [[9.667, 10.796, 5.362], [7.547, 8.202, 2.66], [1.898, 3.872, 2.162], [5.266, 10.508, 0.236], [7.746, 7.323, 10.458], [2.947, 4.232, 6.766], [6.804, 1.889, 6.604], [10.698, 2.807, 11.238]]}}, "run_times": ["melt and quench on the learned potential PET-MAD-S 1.6 (with VASP's single points, to correct its pressure), 6 runs (100 to 102 atoms): 6,929 to 8,523 s each on 4 vCPUs (AMD EPYC).", "r²SCAN+rVV10 relaxation in VASP, 6 runs (100 to 102 atoms): 207 to 517 s each on 16 vCPUs (Intel Xeon).", "r²SCAN response to a field in VASP, 4 runs (100 atoms): 1,174 to 1,664 s each on 16 vCPUs (AMD EPYC).", "r²SCAN+rVV10 force constants in VASP, 4 runs (100 atoms): 427 to 772 s each on 16 vCPUs (AMD EPYC, Intel Xeon).", "r²SCAN+rVV10 elastic constants in VASP, 6 runs (100 to 102 atoms): 700 to 1,187 s each on 16 vCPUs (AMD EPYC, Intel Xeon).", "HSE06 levels in VASP, 4 runs (100 atoms): 140 to 193 s each on 16 vCPUs (AMD EPYC, Intel Xeon).", "r²SCAN optical spectrum in VASP, 4 runs (100 atoms): 312 to 551 s each on 16 vCPUs (AMD EPYC, Intel Xeon).", "r²SCAN response to a field in VASP (again, by damped steps, as the Born charges had missed their sum rule) (100 atoms): 1,530 s on 16 vCPUs (AMD EPYC)."]}